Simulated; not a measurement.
{"formula": "BaSO4", "space_group": "Pnma", "property": "the elastic constants, and the bulk, shear and Young's moduli", "method": {"name": "small strains, starting from the crystal as relaxed in vdW-DF-cx", "program": "VASP 6.6.1", "run_in": "vdW-DF-cx", "as_run": ["VASP strained the relaxed crystal, in vdW-DF-cx."], "in_general": "The cell is strained slightly along each independent direction, its atoms are relaxed, and the elastic constants are read from the stresses, in the ground state's own method and magnetic order. The moduli are Hill's means for a dense polycrystal at 0 K. They say how a perfect crystal gives at first, and nothing of when it yields or breaks. Our DFT code, VASP or ABINIT gives the forces and stresses, and our own scripts fit the constants to them. Outside our DFT code they also relax the atoms, and they correct VASP's stress for its cutoff."}, "notes": ["VASP strained the relaxed crystal, in vdW-DF-cx."], "caution": "Some of these results are doubtful; see the notes after them.", "values": {"bulk_modulus_in_GPa": 58, "shear_modulus_in_GPa": 20, "Young's_modulus_in_GPa": 54}, "structure": {"cell": {"a": 8.867, "b": 5.416, "c": 7.139}, "sites": [["Ba", "4c", 0.184, 0.25, 0.1582], ["S", "4c", 0.0643, 0.25, 0.6908], ["O", "4c", 0.1883, 0.25, 0.5498], ["O", "4c", 0.4128, 0.25, 0.8958], ["O", "8d", 0.0813, 0.0259, 0.8135]], "relaxed_in": "vdW-DF-cx", "starting_structure": "a measured one from the Crystallography Open Database"}, "notes_on_the_results": {"notes": ["Elastic constants in GPa (atoms relaxed under strains of about 1%, x along a and y in the plane of a and b): C₁₁ = 96.7, C₁₂ = 51.5, C₁₃ = 34.6, C₂₂ = 84.5, C₂₃ = 30.4, C₃₃ = 110, C₄₄ = 6.4, C₅₅ = 30.0, C₆₆ = 25.5.", "A polycrystal, by Hill's mean: bulk modulus 58.1 GPa, shear modulus 20.2 GPa, Young's modulus 54.2 GPa, Poisson's ratio 0.34. The crystal is so anisotropic that the mean is only a rough guide, since Reuss's and Voigt's bounds put the shear modulus between 16.3 and 24.0 GPa."]}, "run_times": {"this_calculation": ["The learned potential PET-OMat, finite-difference Hessian to precondition DFT's relaxation, 7 runs (24 atoms): 11 to 16 s each on 4 vCPUs (Intel Xeon), summing to 94 s.", "VASP, vdW-DF-cx relaxation in a fixed cell for the elastic constants, 7 runs (24 atoms, 60 k-points): from 3.2 min (2 steps) to 39 min (6 steps) on 32 vCPUs (AMD EPYC), summing to 76 min.", "Together these used 41 vCPU-hours."]}}